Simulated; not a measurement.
{"formula": "GaSiO3", "space_group": "P-31m", "property": "electronic permittivity and Born charges", "method": {"name": "HSE06 perturbation theory, with the ions held, on the structure from r²SCAN", "program": "dft", "known_error": "In our tests of HSE06 on 19 crystals without moments, the electronic permittivity was typically 2% from the measured one, and at worst 35% too low."}, "notes": ["The indices and the reflectance, at normal incidence, hold well below the gap and above the vibrations, and the polarisability is by Clausius and Mossotti's relation. A single permittivity is a mean over directions, and the single index and the reflectance follow from the mean electronic permittivity. The principal indices are listed lowest first, and the birefringence is their spread.", "Tensors have x along a and y in the plane of a and b, and a Born tensor is that of the atom at its site's listed position, with a row for each direction of the field.", "The structure's stability wasn't tested in HSE06.", "The remaining notes are on the crystal's structure and ground state.", "The gap in r²SCAN is typically 20 to 30% too narrow, by our tests."], "values": {"electronic_permittivity": 3.21, "refractive_index": 1.79, "principal_refractive_indices": [1.775, 1.775, 1.827], "birefringence": 0.052, "reflectance_below_the_gap": 0.081, "electronic_polarisability_Å3_per_formula_unit": 5.79, "electronic_permittivity_tensor": [[3.15, 0, 0], [0, 3.15, 0], [0, 0, 3.34]], "born_charges_e": [{"site": "Ga", "mean": 2.38, "tensor": [[2.29, 0, 0], [0, 2.29, 0], [0, 0, 2.58]]}, {"site": "Si", "mean": 3.76, "tensor": [[4.06, 0, 0], [0, 4.06, 0], [0, 0, 3.16]]}, {"site": "O", "mean": -2.05, "tensor": [[-2.22, 0, 0.8], [0, -2.01, 0], [0.7, 0, -1.91]]}]}, "structure": {"cell": {"a": 4.656, "c": 6.083}, "sites": [["Ga", "2e", 0, 0, 0.3036], ["Si", "2c", "1/3", "2/3", 0], ["O", "6k", 0.3648, 0, 0.16]], "relaxed_in": "r²SCAN", "starting_structure": "a calculated one from the Alexandria database"}, "ground_state": {"method": "r²SCAN", "program": "dft", "energy_above_hull_meV_per_atom": 59, "magnetic_order": "none"}, "run_times": {"this_property": ["HSE06 single point (10 atoms, 24 k-points): 9 s on 16 vCPUs (AMD EPYC).", "HSE06 DFPT permittivity and Born charges with their ground state (10 atoms, 24 k-points): 95 s on 16 vCPUs (AMD EPYC).", "HSE06 DFPT permittivity and Born charges with their ground state (10 atoms, 81 k-points, 160-point k-mesh for the field's response in a reduced basis, 672-point k-mesh for the sum of the electric susceptibility, 3×3×3 k-mesh for the exact exchange in that response): 8.4 min on 32 vCPUs (AMD EPYC).", "Together these used 4.9 vCPU-hours."]}}